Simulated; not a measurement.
{"formula": "LiReO2F4", "space_group": "P-42_1m", "property": "relaxed structure and formation energy", "method": {"name": "r²SCAN+rVV10", "program": "our DFT code", "known_error": "On layered crystals in our tests, it missed measured formation enthalpies by 0.08 eV per atom and volumes by 1.9% on average; but in 131 F-rich crystals, r²SCAN+rVV10, mostly without a U, made every volume smaller than the measured one, by 6% on average. Its competing phases and elements may have used any of our builds. Put on one zero, their energies agreed within 0.13 meV per atom in nine of ten, but about one magnetic run in fifty ended in another state."}, "notes": ["The values with spin–orbit coupling rest on a further run, with no atom moved. All the others leave it out. In our tests on six compounds, our DFT code and VASP differed by 0.01 eV per atom on average in the coupling's effect on the formation energy.", "The hull is built from a list of measured and predicted phases of these elements, in the same method. Most of those were relaxed by a learned potential and then loosely by DFT, which in a few left the potential's cell as it was.", "In our tests the cohesive energies of 22 transition metals missed by 0.4 eV per atom on average, and a compound carries its elements' errors in proportion.", "A label such as F1 counts that element's sites, in the structure's order.", "The formation energy is relative to bcc Li, hcp Re, O₂ molecules and F₂ molecules.", "Our list of phases has no other structure of this formula, so none was compared.", "The gap of a halide in r²SCAN+rVV10 is typically 25 to 35% too narrow, by our tests.", "With spin–orbit coupling a gap in r²SCAN+rVV10 is usually too narrow, so it needn't be nearer the real one than the gap without."], "caution": "Some of these results are doubtful; see the notes after them.", "values": {"formation_energy_eV_per_atom": -2.453, "energy_above_hull_meV_per_atom": 0, "cohesive_energy_eV_per_atom": 4.81, "band_gap_eV": 3.77, "gap_is_direct": true, "least_direct_gap_eV": 3.77, "density_g_per_cm3": 5.29, "volume_Å3_per_atom": 11.81, "magnetic_order": "none", "formation_energy_with_spin_orbit_eV_per_atom": -2.443, "band_gap_with_spin_orbit_eV": 3.65, "least_direct_gap_with_spin_orbit_eV": 3.65, "dimensions_of_bonding": 2, "is_polar": false, "nearest_neighbours_Å": {"Re–O": 1.68, "Re–F": 1.87, "Li–F": 1.97}, "neighbours": {"Li": "6 F (2 at 1.97, 2 at 2.01 and 2 at 2.05 Å) [LiF₆ octahedron, angles 78 to 95°]", "Re": "2 O at 1.68 Å (103° apart) and 4 F (2 at 1.87 and 2 at 2.02 Å) [ReO₂F₄ octahedron, uneven bonds, angles 75 to 103°]", "O": "1 Re at 1.68 Å", "F1": "2 Li at 1.97 and 2.05 Å and 1 Re at 2.02 Å", "F2": "1 Re at 1.87 Å and 1 Li at 2.01 Å"}, "shortest_distances_of_other_pairs_Å": {"Li–Re": 3.14, "Li–Li": 3.57}, "lowest_mixture_of_other_formulas": [{"formula": "ReO2F3", "space_group": "P2_1/c", "share_of_atoms": 0.75, "formation_energy_eV_per_atom": -2.163, "structure_is_from": "the Materials Project"}, {"formula": "LiF", "space_group": "Fm-3m", "share_of_atoms": 0.25, "formation_energy_eV_per_atom": -3.201, "structure_is_from": "the Materials Project"}], "energy_above_that_mixture_meV_per_atom": -31}, "structure": {"cell": {"a": 4.644, "c": 8.763}, "sites": [["Li", "2c", 0, 0.5, 0.0801], ["Re", "2c", 0, 0.5, 0.7219], ["O", "4e", 0.2, 0.7, 0.6023], ["F", "4e", 0.1885, 0.6885, 0.9047], ["F", "4e", 0.2195, 0.7195, 0.2402]], "relaxed_in": "r²SCAN+rVV10", "before_relaxation": {"source": "a measured one from the Crystallography Open Database", "space_group": "P-42_1m", "cell": {"a": 4.727, "c": 8.88}, "sites": [["Li", "2c", 0, 0.5, 0.0852], ["Re", "2c", 0, 0.5, 0.7252], ["O", "4e", 0.1926, 0.6926, 0.604], ["F", "4e", 0.1851, 0.6851, 0.9025], ["F", "4e", 0.2239, 0.7239, 0.2435]]}}, "measured": ["Measured at an unlisted temperature: a = 4.727 Å and c = 8.880 Å (Inorganic Chemistry, 1999; COD 4321982). The relaxed volume is 4.8% smaller. In the measured cell, the relaxed fractional coordinates put every atom within 0.06 Å of its measured place."], "notes_on_the_results": {"notes": ["A learned potential took the relaxation's first steps, and DFT finished it. Its relaxation looked for no distortion of lower symmetry, except any that an order of spins or orbitals brings. A separate calculation of its harmonic phonons, in the same method, gave an imaginary mode. That may mean that the crystal would distort at 0 K. These values are for the structure as given.", "Through its 6 F, Li shares an edge with 1 Re, and corners with 4 Li (Li–F–Li 125°) and 4 Re. Through its 2 O and 4 F, Re shares an edge with 1 Li, and corners with 4 Li.", "The strongest bonds, judged by their lengths, form layers, and the shortest contact between those is O–O at 2.97 Å.", "The relaxed crystal is itself among the listed phases, one from the Materials Project, and the Materials Project or the COD lists a sample in its space group.", "No moments survive from a start with parallel spins.", "The band gap is direct, at A. The conduction bands are as low at M, to within 0.01 eV."]}, "run_times": {"relaxation_and_ground_state": ["The learned potential PET-MAD, first guess at the structure, which DFT may not use (16 atoms): 14 s on 4 vCPUs (AMD EPYC).", "Our DFT code, r²SCAN+rVV10 single point, 2 runs (16 atoms): 6 s (36 k-points) and 14 s (75 k-points, spin-polarised) on 4 vCPUs (AMD EPYC).", "Our DFT code, r²SCAN+rVV10 relaxation, 2 runs (16 atoms): 9 s (192 k-points, 2 steps) and 10 s (75 k-points, 10 steps) on 16 vCPUs (AMD EPYC).", "Our DFT code, r²SCAN+rVV10 single point with band energies (16 atoms, 75 k-points, bands at 59 k-points): 9 s on 16 vCPUs (AMD EPYC).", "Our DFT code, r²SCAN+rVV10 single point with band energies (16 atoms, 75 k-points, bands at 12 k-points): 10 s on 4 vCPUs (AMD EPYC).", "Our DFT code, r²SCAN+rVV10+SOC single point with band energies, 2 runs (16 atoms, 36 k-points): 6 s (bands at 12 k-points) and 8 s (with a search for the band edges over many further k-points) on 16 vCPUs (AMD EPYC).", "Together these used 14 vCPU-minutes."]}}